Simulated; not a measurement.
{"formula": "DyCo4B4", "space_group": "P4_2/nmc", "property": "orbital make-up of the electronic states", "method": {"name": "r²SCAN, with Löwdin's projections of the states", "program": "our DFT code", "known_error": "In our tests on 61 crystals, our DFT code and VASP agreed within 0.05 eV on a centre and 1 point on a share nine times in ten, but another choice of orbitals often changes a share by 10 to 60% of itself, and typically moves a centre by 0.1 eV, or by 0.3 for an early metal's d and 0.7 for a metal's p."}, "notes": ["Our DFT code projects the states on free atoms' orbitals, made orthogonal by Löwdin's method, and our own script averages over energy, so counts and shares are approximate.", "A shell's centre is the mean energy of the middle 80% of its filled states, over all its element's atoms, and its marks are the means around their 10% and 90% points. Its count includes its share of the bonds, so a formally empty shell has one too.", "Energies are from the Fermi level, and states are counted down to −12 eV, or −17 for Dy 5d and B 2p. A shell may have gaps between its marks, so its centre is a mean and needn't be a level. Weight in a distant band can pull a mark far out, and the centre too.", "Densities of states are of both spins, and are converged to about 5%, except beside narrow peaks and in dips. Those at the Fermi level are averaged over about 0.1 eV, so beside a steep edge they take in its tail.", "The rest of the states lies in shells that aren't named, such as most elements' outer s, or in no orbital, as between the atoms. Most metals' empty p shells aren't projected on, so their neighbours' counts and shares take in part of that weight.", "The d shell of Dy is wide enough to take in part of the neighbours' states, so its weight in the filled states and at the Fermi level can be too high.", "The remaining notes are on the crystal's structure and ground state.", "A real form can lie above another if it is made at high pressure or temperature. DFT can also misrank two forms, as r²SCAN puts rutile above anatase, and hcp Co above bcc.", "Dy is calculated as trivalent, with its 4f electrons held in the core, so their moment and levels are left out. Its PAW file is pslibrary's, regenerated with an added f projector that was set by agreement with VASP.", "r²SCAN puts the magnetic metals Cr, Fe and Co too low in energy beside many of their compounds, so one that has been made can seem unstable, most of all where that element is among its competing phases.", "r²SCAN can give a metal moments that are too large, or that the real one lacks, and can choose the wrong order."], "caution": "The crystal's structure or ground state is in some doubt; see the notes after the results.", "values": {"filled_shells": {"Dy 5d": {"electrons_per_atom": 2.2, "centre_eV": -3.82, "lower_mark_eV": -9.3, "upper_mark_eV": -0.7}, "Co 3d": {"electrons_per_atom": 7.8, "centre_eV": -2.43, "lower_mark_eV": -5.0, "upper_mark_eV": -0.8}, "B 2p": {"electrons_per_atom": 2.6, "centre_eV": -4.54, "lower_mark_eV": -8.1, "upper_mark_eV": -1.7}}, "states_at_the_fermi_level_per_eV_per_atom": 0.38, "mean_states_per_eV_per_atom_in_ranges_from_the_fermi_level": {"−1.5 to 0 eV": 0.82, "−0.3 to 0 eV": 0.41, "0 to 0.3 eV": 0.32, "0 to 1.5 eV": 0.48}, "shares_at_the_fermi_level_percent": {"Co 3d": 65, "B 2p": 20, "Dy 5d": 8, "the rest": 7}, "states_at_the_fermi_level_per_eV_per_atom_of_its_element": {"Dy 5d": 0.29, "Co 3d": 0.55, "B 2p": 0.17}}, "structure": {"origin_choice": 2, "cell": {"a": 4.99, "c": 6.92}, "sites": [["Dy", "2a", 0.75, 0.25, 0.75], ["Co", "8g", 0.25, 0.5043, 0.6156], ["B", "8g", 0.25, 0.0744, 0.9097]], "relaxed_in": "r²SCAN", "starting_structure": "a calculated one from the Materials Project"}, "ground_state": {"method": "r²SCAN", "program": "our DFT code", "energy_above_hull_meV_per_atom": 11, "magnetic_order_without_4f_moments": "antiferromagnetic", "kind_of_order_is_decided_in_this_method": false}, "notes_on_the_results": {"notes": ["Within 1.5 eV of the Fermi level the density of states, per eV and atom and averaged over about 0.1 eV, is highest (1.45) at −1.40 eV. It stays above half of that from −2.73 to −0.73 eV, which reaches beyond those 1.5 eV. Within 1.5 eV of the Fermi level it is lowest (0.27) at +0.25 eV.", "The remaining notes are on the crystal's structure and ground state.", "The crystal lies 11 meV per atom above another structure of this formula, one built by analogy with a form of SmCo₄B₄, in space group P4_2/n.", "The magnetic order is undecided, since the lowest states are too close to rank with confidence.", "In its magnetic order, a distortion strains the crystal by up to 0.5% and shifts atoms by up to 0.05 Å, which is averaged out in the structure that is given."]}, "run_times": {"this_property": ["Our DFT code, r²SCAN single point with density of states (36 atoms, 175 k-points, 832-point k-mesh for the density of states, spin-polarised): 3.9 min on 16 vCPUs (AMD EPYC)."]}}